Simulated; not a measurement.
{"formula": "Ba3CaGe2", "space_group": "Ibam", "property": "band gap", "method": {"name": "HSE06, without phonons or spin–orbit coupling, but for the values that name the coupling", "program": "dft"}, "notes": ["The change that spin–orbit coupling makes to the gap is from HSE06 made self-consistent with it."], "structure": {"cell": {"a": 7.748, "b": 16.053, "c": 7.319}, "sites": [["Ba", "4a", 0, 0, 0.25], ["Ba", "8j", 0.2017, 0.3126, 0], ["Ca", "4b", 0.5, 0, 0.25], ["Ge", "8j", 0.2223, 0.6128, 0]], "relaxed_in": "r²SCAN", "starting_structure": "a calculated one from the Alexandria database"}, "values": {"band_gap_eV": 0.33, "gap_type": "direct", "valence_top_at": "Γ", "conduction_bottom_at": "Γ", "least_direct_gap_eV": 0.33, "band_gap_with_spin_orbit_eV": 0.32, "least_direct_gap_with_spin_orbit_eV": 0.32}, "ground_state": {"method": "r²SCAN", "program": "dft", "energy_above_hull_meV_per_atom": 43, "band_gap_eV": 0.17, "magnetic_order": "none"}, "notes_on_the_results": {"on_the_method": {"known_error": "In our tests on 27 semiconductors to which it gave under 1 eV, HSE06 missed the measured gap by 0.2 eV on average."}}, "run_times": {"this_property": ["HSE06 single point with band energies, 6 runs (12 atoms): from 22 s (9 k-points, bands at 2 k-points) to 44 s (32 k-points, bands at 4 k-points) on 16 vCPUs (AMD EPYC), summing to 3.3 min.", "r²SCAN+SOC single point with band energies (12 atoms, 32 k-points, with a search for the band edges over many further k-points): 31 s on 16 vCPUs (AMD EPYC).", "HSE06+SOC single point (12 atoms, 9 k-points): 59 s on 16 vCPUs (AMD EPYC).", "HSE06+SOC single point with band energies, 2 runs (12 atoms, 9 k-points, bands at 4 k-points): 89 to 94 s each on 32 vCPUs (AMD EPYC).", "Together these used 2.9 vCPU-hours."]}}